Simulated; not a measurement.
{"formula": "MgHfIn2", "space_group": "P4/mmm", "property": "relaxed structure and formation energy", "method": {"name": "r²SCAN", "program": "dft", "known_error": "On alloys and other crystals with few anions or none in our tests, it missed measured formation enthalpies by 0.05 eV per atom and volumes by 1.5% on average. Its competing phases and elements may have used any of our builds. Put on one zero, their energies agreed within 0.13 meV per atom in nine of ten, but about one magnetic run in fifty ended in another state."}, "notes": ["The values with spin–orbit coupling rest on a further run, with no atom moved. All the others leave it out.", "The hull is built from a list of measured and predicted phases of these elements, in the same method. Most of those were relaxed by a learned potential and then loosely by DFT, which in a few left the potential's cell as it was.", "In our tests the cohesive energies of 22 transition metals missed by 0.4 eV per atom on average, and a compound carries its elements' errors in proportion.", "The states at the Fermi level are averaged over about 0.1 eV.", "The formation energy is relative to hcp Mg, hcp Hf and tetragonal In."], "caution": "Some of these results are doubtful; see the notes after them.", "values": {"formation_energy_eV_per_atom": -0.155, "energy_above_hull_meV_per_atom": 71, "cohesive_energy_eV_per_atom": 3.37, "band_gap_eV": 0.0, "states_at_fermi_level_per_eV_per_atom": 0.44, "unenhanced_sommerfeld_coefficient_mJ_per_K2_per_mol_of_atoms": 1.04, "density_g_per_cm3": 8.22, "volume_Å3_per_atom": 21.84, "magnetic_order": "none", "formation_energy_with_spin_orbit_eV_per_atom": -0.157, "band_gap_with_spin_orbit_eV": 0.0, "states_at_fermi_level_with_spin_orbit_per_eV_per_atom": 0.44, "dimensions_of_bonding": 3, "is_polar": false, "nearest_neighbours_Å": {"Hf–In": 3.13, "Mg–Mg": 3.13}, "neighbours": {"Mg": "4 Mg at 3.13 Å and 8 In at 3.15 Å [cuboctahedron]", "Hf": "8 In at 3.13 Å and 4 Hf at 3.13 Å [cuboctahedron]", "In": "4 Hf at 3.13 Å, 4 In at 3.13 Å and 4 Mg at 3.15 Å [cuboctahedron]"}, "lowest_mixture_of_other_formulas": [{"formula": "MgHf2In3", "space_group": "Cmmm", "share_of_atoms": 0.6, "formation_energy_eV_per_atom": -0.254, "structure_is_by_analogy": true}, {"formula": "Mg2In", "space_group": "P-62m", "share_of_atoms": 0.225, "formation_energy_eV_per_atom": -0.13, "structure_is_from": "the Materials Project"}, {"formula": "Hf2In5", "space_group": "P4/mbm", "share_of_atoms": 0.175, "formation_energy_eV_per_atom": -0.251, "structure_is_from": "the Materials Project"}], "energy_above_that_mixture_meV_per_atom": 71}, "structure": {"cell": {"a": 3.134, "c": 8.898}, "sites": [["Mg", "1a", 0, 0, 0], ["Hf", "1b", 0, 0, 0.5], ["In", "2h", 0.5, 0.5, 0.252]], "relaxed_in": "r²SCAN", "before_relaxation": {"source": "a calculated one from the Alexandria database", "space_group": "P4/mmm", "cell": {"a": 3.355, "c": 7.887}, "sites": [["Mg", "1a", 0, 0, 0], ["Hf", "1b", 0, 0, 0.5], ["In", "2h", 0.5, 0.5, 0.247]]}}, "notes_on_the_results": {"notes": ["DFT reaches this structure both by itself and after a learned potential has taken the relaxation's first steps. No distortion of lower symmetry was looked for, except any that an order of spins or orbitals brings, so the crystal may be unstable against one.", "The crystal's relaxation moved far from the starting structure.", "Another structure of this formula, one from Alexandria in space group P4/mmm too but with its atoms arranged differently, lies 65 meV per atom below the crystal. That structure has a formation energy of −0.219 eV per atom and 21.1 Å³ per atom, and is listed with 4 atoms in its primitive cell. On its own mesh of k-points, that structure's gap is zero in r²SCAN.", "No lower state came from starting with parallel or opposed spins."]}, "run_times": {"relaxation_and_ground_state": ["The learned potential PET-MAD, first guess at the structure, which DFT may not use (4 atoms): 13 s on 4 vCPUs (Intel Xeon).", "r²SCAN single point, 11 runs: from 6 s (4 atoms, 392 k-points, light settings) to 23 s (8 atoms, 200 k-points, spin-polarised, light settings) on 4 vCPUs (Intel Xeon), summing to 2.2 min.", "r²SCAN relaxation, 4 runs (4 atoms): from 10 s (192 k-points, 4 steps) to 18 s (432 k-points, 8 steps) on 4 vCPUs (Intel Xeon), summing to 55 s.", "r²SCAN relaxation (4 atoms, 2,420 k-points, 6 steps): 18 s on 16 vCPUs (Intel Xeon).", "r²SCAN single point with band energies (4 atoms, 486 k-points, bands at 234 k-points): 15 s on 4 vCPUs (Intel Xeon).", "r²SCAN single point with density of states (4 atoms, 1,600 k-points): 18 s on 4 vCPUs (Intel Xeon).", "r²SCAN+SOC single point with density of states (4 atoms, 1,600 k-points): 25 s on 16 vCPUs (Intel Xeon).", "Together these used 27 vCPU-minutes."]}}